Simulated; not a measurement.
{"formula": "Rb3Y2(BO3)3", "space_group": "Pna2_1", "property": "band gap", "method": {"name": "HSE06, without phonons or spin–orbit coupling, but for the values that name the coupling", "program": "dft", "known_error": "In our tests on crystals other than halides to which it gave 4 to 6 eV, HSE06 missed 14 measured band gaps by 0.4 eV on average, nearly always too narrow, and 28 edges of absorption by as much, either way."}, "notes": ["Coordinates of k are in the reciprocal axes of the conventional cell."], "values": {"band_gap_eV": 5.96, "gap_type": "indirect", "valence_top_at": "zone-boundary point k = (0, 0.5, 0.5)", "conduction_bottom_at": "Γ", "least_direct_gap_eV": 6.01, "least_direct_gap_at": "Γ", "band_gap_with_spin_orbit_eV": 5.96}, "structure": {"cell": {"a": 8.701, "b": 9.59, "c": 12.225}, "sites": [["Rb", "4a", 0.0948, 0.1955, 0], ["Rb", "4a", 0.147, 0.3581, 0.3499], ["Rb", "4a", 0.2044, 0.5332, 0.0133], ["Y", "4a", 0.0096, 0.0083, 0.2623], ["Y", "4a", 0.1432, 0.3863, 0.6948], ["B", "4a", 0.0358, 0.848, 0.0285], ["B", "4a", 0.1361, 0.675, 0.6859], ["B", "4a", 0.1686, 0.6964, 0.305], ["O", "4a", 0.0244, 0.9045, 0.9253], ["O", "4a", 0.0392, 0.2726, 0.5554], ["O", "4a", 0.0385, 0.6212, 0.3203], ["O", "4a", 0.0443, 0.5875, 0.6257], ["O", "4a", 0.1174, 0.8179, 0.6839], ["O", "4a", 0.1204, 0.9183, 0.107], ["O", "4a", 0.1738, 0.8377, 0.3325], ["O", "4a", 0.197, 0.1413, 0.7596], ["O", "4a", 0.2476, 0.6103, 0.7514]], "relaxed_in": "r²SCAN", "starting_structure": "a measured one from the Crystallography Open Database"}, "ground_state": {"method": "r²SCAN", "program": "dft", "energy_above_hull_meV_per_atom": 0, "band_gap_eV": 4.92, "magnetic_order": "none"}, "notes_on_the_results": {"notes": ["Spin–orbit coupling doesn't change the gap in r²SCAN on this structure, and so is taken not to change HSE06's."]}, "run_times": {"this_property": ["HSE06 single point with band energies (68 atoms, 4 k-points, bands at 4 k-points): 39 s on 32 vCPUs (AMD EPYC).", "r²SCAN+SOC single point with band energies (68 atoms, 12 k-points, with a search for the band edges over many further k-points): 12 min on 16 vCPUs (AMD EPYC).", "Together these used 3.5 vCPU-hours.", "Of these, the runs added for a study of the band edges with spin–orbit coupling (methods run: r²SCAN+SOC) used 3.1 vCPU-hours.", "A calculation may also rest on runs that weren't added for it."]}}